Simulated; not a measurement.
{"formula": "AgCrZrS4", "space_group": "Cm", "property": "band gap", "method": {"name": "HSE06, without phonons or spin–orbit coupling", "program": "dft", "known_error": "In our tests on 44 magnetic insulators of 3d metals, HSE06 missed the measured gap, mostly an edge of absorption, by 0.7 eV on average, and was usually too wide."}, "notes": ["Whether the gap is direct is judged in the zone of the magnetic cell, which is twice as large as the crystal's primitive cell and folds its bands.", "HSE06 can open a false gap in a magnetic chalcogenide, pnictide or intermetallic compound of V, Cr, Fe, Co or Ni that is really a metal, or make a real gap far too wide: in one of our tests three times the measured one.", "The remaining notes are on the crystal's structure and ground state.", "r²SCAN can choose the wrong magnetic order, or give one to a crystal that really has none."], "caution": "The crystal's structure or ground state is in some doubt; see the notes after the results.", "values": {"band_gap_eV": 1.51, "gap_type": "indirect", "least_direct_gap_eV": 1.61}, "structure": {"cell": {"a": 14.326, "b": 3.622, "c": 6.151, "beta": 116.84}, "sites": [["Ag", "2a", 0, 0, 0], ["Cr", "2a", 0.2551, 0, 0.2887], ["Zr", "2a", 0.7476, 0, 0.7628], ["S", "2a", 0.1347, 0, 0.4777], ["S", "2a", 0.3605, 0, 0.0692], ["S", "2a", 0.6476, 0, 0.0212], ["S", "2a", 0.8624, 0, 0.5465]], "relaxed_in": "r²SCAN", "starting_structure": "a calculated one from the Materials Project"}, "ground_state": {"method": "r²SCAN", "program": "dft", "energy_above_hull_meV_per_atom": 32, "band_gap_eV": 1.0, "magnetic_order": "antiferromagnetic"}, "notes_on_the_results": {"notes": ["The remaining notes are on the crystal's structure and ground state.", "Another structure of this formula, one from the Materials Project in space group Imma, lies 26 meV per atom below the crystal."]}, "run_times": {"this_property": ["HSE06 single point with band energies (14 atoms, 36 k-points, bands at 6 k-points, spin-polarised): 42 s on 16 vCPUs (AMD EPYC)."]}}